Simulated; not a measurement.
{"formula": "CrB2", "space_group": "P6/mmm", "property": "the elastic constants, and the bulk, shear and Young's moduli", "method": {"name": "small strains, starting from the crystal as relaxed in r²SCAN+D4", "program": "our DFT code", "run_in": "r²SCAN+D4", "as_run": ["Our DFT code strained the relaxed crystal, in r²SCAN+D4."], "in_general": "The cell is strained slightly along each independent direction, its atoms are relaxed, and the elastic constants are read from the stresses, in the ground state's own method and magnetic order. The moduli are Hill's means for a dense polycrystal at 0 K. They say how a perfect crystal gives at first, and nothing of when it yields or breaks. Our DFT code, VASP or ABINIT gives the forces and stresses, and our own scripts fit the constants to them. Outside our DFT code they also relax the atoms, and they correct VASP's stress for its cutoff."}, "notes": ["Our DFT code strained the relaxed crystal, in r²SCAN+D4."], "values": {"bulk_modulus_in_GPa": 235, "shear_modulus_in_GPa": 206, "Young's_modulus_in_GPa": 478}, "structure": {"cell": {"a": 2.955, "c": 3.062}, "sites": [["Cr", "1a", 0, 0, 0], ["B", "2d", "1/3", "2/3", 0.5]], "relaxed_in": "r²SCAN+D4", "starting_structure": "a measured one from the Crystallography Open Database"}, "notes_on_the_results": {"notes": ["Elastic constants in GPa (atoms relaxed under strains of about 2%, x along a and y in the plane of a and b, averaged over magnetic domains): C₁₁ = 635, C₁₂ = 93.6, C₁₃ = 72.9, C₃₃ = 416, C₄₄ = 156.", "A polycrystal, by Hill's mean: bulk modulus 235 GPa, shear modulus 206 GPa, Young's modulus 478 GPa, Poisson's ratio 0.16.", "A scan of these strained cells with the program dftd4 found no sharp step in D4."]}, "run_times": {"this_calculation": ["Our DFT code, r²SCAN+D4 relaxation in a fixed cell for the elastic constants, 7 runs (6 atoms, 6,578 k-points, spin-polarised): from 36 s (3 steps) to 2.5 min (4 steps) on 16 vCPUs (AMD EPYC), summing to 12 min.", "dftd4, D4 dispersion coefficients under strain (6 atoms): 1 s on 4 vCPUs (AMD EPYC).", "Together these used 3.2 vCPU-hours."]}}